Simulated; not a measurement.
{"formula": "Ag3Ga3SiSe8", "space_group": "P-4", "property": "spin–orbit splittings at the band edges", "method": {"name": "r²SCAN with spin–orbit coupling", "program": "dft", "known_error": "In our tests on 11 semiconductors with no atom heavier than tellurium, r²SCAN's split-off energies were typically 5% under the measured ones (in Carrier and Wei, arXiv:cond-mat/0403409), while its gaps are usually too narrow, and its spin splittings have had only one test against measurement (Sakano et al., arXiv:1205.3005)."}, "notes": ["The bands, and so the gap, were made self-consistent with spin–orbit coupling, with no atom moved.", "Coordinates of k are in the reciprocal axes of the conventional cell.", "The remaining notes are on the crystal's structure and ground state.", "r²SCAN+rVV10 puts Cu's and Ag's filled d levels too high, so such a compound's gap is typically 0.6 to 1.1 eV too narrow, and can close."], "values": {"r²SCAN_gap_without_the_coupling_eV": 1.53, "r²SCAN_gap_with_the_coupling_eV": 1.48, "valence_top_at": "near k = (0.04, 0, 0)", "conduction_bottom_at": "Γ", "valence_spin_splitting_meV": 37, "valence_spin_splitting_coefficient_α_eV_Å": 0.4, "conduction_spin_splitting_meV": 0, "conduction_spin_splitting_coefficient_α_eV_Å": "under 0.05"}, "structure": {"cell": {"a": 5.967, "c": 10.415}, "sites": [["Ag", "1a", 0, 0, 0], ["Ag", "2g", 0, 0.5, 0.2648], ["Ga", "1c", 0.5, 0.5, 0], ["Ga", "2g", 0, 0.5, 0.7375], ["Si", "1b", 0, 0, 0.5], ["Se", "4h", 0.2226, 0.2548, 0.6032], ["Se", "4h", 0.2504, 0.7192, 0.8683]], "relaxed_in": "r²SCAN+rVV10", "starting_structure": "a guess, made by putting other elements into another crystal's structure, and relaxing or resizing it with learned potentials"}, "ground_state": {"method": "r²SCAN+rVV10", "program": "dft", "energy_above_hull_meV_per_atom": 3, "magnetic_order": "none"}, "notes_on_the_results": {"notes": ["Without the coupling, neither edge is a threefold level that lies clear of the other bands, so no split-off energy is given.", "Spins at the valence edge: the band's two branches lie 37 meV apart. The edge lies 0.044 Å⁻¹ from Γ, where time reversal makes them meet, and 9.5 meV higher than the band there. Near Γ they part by 2αk, with a linear coefficient α of 0.40 eV Å across [0 0 1] and next to nothing along it. The spins turn the opposite way to k as k goes round the point, in Dresselhaus's pattern. Their component along any one axis makes up at most 50% of their squared length, with each direction of k weighted by its splitting squared. Rashba's pattern makes up 0% of the spins' squared length, with the same weights.", "Spins at the conduction edge: the band's two branches lie within 1 meV of each other. Near Γ they have no splitting that is linear in k, or one with a coefficient under 0.05 eV Å. The fit gives about 0.030, which is too small to be resolved here."]}, "run_times": {"this_property": ["r²SCAN single point, 2 runs (15 atoms): 15 s (36 k-points) and 30 s (100 k-points) on 4 vCPUs (AMD EPYC).", "r²SCAN single point with band energies (15 atoms, 36 k-points, bands at 49 k-points): 17 s on 16 vCPUs (AMD EPYC).", "r²SCAN single point with band energies, 2 runs (15 atoms, 36 k-points): 24 s (bands at 10 k-points) and 25 s (bands at 13 k-points) on 4 vCPUs (AMD EPYC).", "r²SCAN+SOC single point with band energies (15 atoms, 36 k-points, with a search for the band edges over many further k-points): 1.7 min on 16 vCPUs (AMD EPYC).", "Together these used 37 vCPU-minutes."]}}